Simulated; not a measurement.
{"formula": "Sr2Au6Ga", "space_group": "Fm-3m", "property": "electric field gradients and quadrupole couplings", "method": {"name": "r²SCAN", "program": "dft", "known_error": "These runs use's own PAW data, which differ from the ground state's."}, "notes": ["The gradients are for atoms at rest. Vzz is the tensor's principal value of largest size. A coupling is the size of eQVzz/h, for the isotope's tabulated quadrupole moment Q (Stone, IAEA, INDC(NDS)-0833, 2021).", "Spin–orbit coupling is left out, which can move the gradients at and beside Au. In our tests it moved some heavy elements' by next to nothing, and Bi's in Bi₂Se₃ by over half."], "structure": {"cell": {"a": 9.303}, "sites": [["Sr", "8c", 0.25, 0.25, 0.25], ["Au", "24e", 0.2776, 0, 0], ["Ga", "4a", 0, 0, 0]], "relaxed_in": "r²SCAN", "starting_structure": "a calculated one from the Alexandria database"}, "values": {"sites": {"Sr": {"Vzz_1e21_V_per_m2": 0.0}, "Au": {"Vzz_1e21_V_per_m2": -16.6, "asymmetry": 0.0, "Vzz_axis": "along ⟨100⟩ (towards a neighbouring Ga)", "isotope": "197Au", "quadrupole_coupling_size_MHz": 219, "highest_NQR_line_MHz": 110}, "Ga": {"Vzz_1e21_V_per_m2": 0.0}}}, "ground_state": {"method": "r²SCAN", "program": "dft", "energy_above_hull_meV_per_atom": 43, "magnetic_order": "none"}, "notes_on_the_results": {"notes": ["Among the atoms of Au, Vzz lies along 3 different directions.", "By Löwdin's projections in the DFT code, Au's d orbitals hold 9.72 electrons, and dxy + dx²−y² − (dxz + dyz)/2 − dz² is +0.04, with z along the axis of Vzz. These counts move charge from anions to cations, so they compare only between sites with like neighbours, and to about 0.03 electron. A positive imbalance makes Vzz more positive, but uneven p orbitals, which aren't counted, often outweigh it.", "The gradient at Au is less sure than the known error says. Those of linear gold(I) were 11 to 38% too small, and those of square-planar gold(III) up to 1.9 mm/s off, most of all where the measured one is near zero."]}, "run_times": {"this_property": ["r²SCAN single point with electric field gradients (9 atoms, 2,000 k-points): 17 s on 4 vCPUs (Intel Xeon).", "r²SCAN single point with electric field gradients on a coarser k-mesh as a check (9 atoms, 1,024 k-points): 22 s on 4 vCPUs (Intel Xeon).", "r²SCAN single point (9 atoms, 432 k-points): 12 s on 4 vCPUs (AMD EPYC).", "Together these used 3.4 vCPU-minutes."]}}